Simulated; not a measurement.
{"formula": "Sr9Cu2Zn4O14", "space_group": "C2/m", "property": "point defect", "of": {"defect": "Zn on Sr's site", "site": ["Sr", "4i", 0.1862, 0, 0.7251]}, "method": {"name": "HSE06 supercell at one k-point, with the atoms held where r²SCAN left them after a search in PBEsol, and corrected for its size", "program": "VASP 6.6.1, with our DFT code for the band gap and the permittivities, and pydefect 0.10.1 for the correction", "known_error": "This sort of defect wasn't checked systematically, but donors' levels deeper than 0.1 eV were 0.3 eV from measured ones on average, and anion vacancies' 0.5 eV; it binds localised holes less deeply than our study in r²SCAN, by up to 2 eV in the widest gaps."}, "notes": ["An electron that might trap itself beside it wasn't sought.", "The remaining notes are on the crystal's structure and ground state.", "r²SCAN binds monovalent Cu in oxides too weakly against divalent Cu and the metal, by about 0.1 eV for each Cu atom in our test against measurement. So it makes Cu₂O unstable against CuO and Cu, though the real one is stable.", "r²SCAN puts Cu's and Ag's filled d levels too high, so such a compound's gap is typically 0.8 to 1.5 eV too narrow, and can close."], "caution": "Some of these results are doubtful; see the notes after them.", "structure": {"cell": {"a": 22.109, "b": 3.614, "c": 11.298, "beta": 98.62}, "sites": [["Sr", "2a", 0, 0, 0], ["Sr", "4i", 0.0096, 0, 0.3087], ["Sr", "4i", 0.1866, 0, 0.3977], ["Sr", "4i", 0.1862, 0, 0.7251], ["Sr", "4i", 0.1934, 0, 0.0703], ["Cu", "4i", 0.3933, 0, 0.1238], ["Zn", "4i", 0.3899, 0, 0.7972], ["Zn", "4i", 0.3975, 0, 0.4616], ["O", "4i", 0.0811, 0, 0.5906], ["O", "4i", 0.0936, 0, 0.1437], ["O", "4i", 0.2974, 0, 0.7689], ["O", "4i", 0.3033, 0, 0.4297], ["O", "4i", 0.3095, 0, 0.0986], ["O", "4i", 0.4114, 0, 0.6355], ["O", "4i", 0.4748, 0, 0.1497]], "relaxed_in": "r²SCAN", "starting_structure": "a measured one from the Crystallography Open Database"}, "values": {"stable_charges": null, "transition_levels": null}, "ground_state": {"method": "r²SCAN", "program": "our DFT code", "energy_above_hull_meV_per_atom": 2, "magnetic_order": "none"}, "notes_on_the_results": {"notes": ["Charges from +2 to −2 were calculated, in a supercell of 87 atoms whose images lie 10.8 Å apart. There, at one mean-value k-point, away from Γ, VASP relaxed 20 defect structures with PBEsol, and then, with r²SCAN, the best at each charge that the defect held. A relaxation stops, often at its first step in the second functional, once it is predicted to gain under 4 meV more in the first or 8 meV in the second, and that gain is counted. One that runs out of steps may have up to 50 meV left. The size correction (after Kumagai and Oba) uses a static permittivity of 12.0 to 13.2 by axis. Of three sites it is on the one that is lowest at a charge of 0, by 0.14 and 0.37 eV in PBEsol. Its other charges were started only there, and on another site its levels may differ. Of the five sites that Sr has, only three were calculated.", "VASP then ran HSE06 on four of the defect's structures and on the perfect cell, with the atoms held. Those are the states that were stable in r²SCAN or might become so, and the hybrid hasn't tested any other charge. The valence-band top is the perfect cell's highest level, moved by r²SCAN's step from its k-point to the true top, and the gap of 3.6 eV is HSE06's by our DFT code.", "Its levels in HSE06 aren't settled, since the study in r²SCAN, with self-interaction taken out, traps a hole on it, and the hybrid binds it less than that study does, and by under 0.6 eV if at all, on a structure from that study.", "Counting from the valence-band top, the study from r²SCAN's energies, in the same gap, has (+1/0) at 0.91 eV; (0/−1) at 3.48 eV; (−1/−2) at 3.54 eV. That study's energy at a charge of +1 isn't plain r²SCAN's, whose self-interaction tends to spread a carrier. The trapped hole's energy is taken from its orbital, as calculated in the same structure without that carrier.", "These further numbers aren't settled. By HSE06's own states, at +1, 0, −1 and −2, (+1/0) lies 0.59 eV above the valence-band top, (0/−1) lies 0.07 eV below the conduction-band bottom and (−1/−2) lies 0.02 eV below the conduction-band bottom."]}, "run_times": {"this_property": ["Our DFT code, r²SCAN single point (29 atoms, 40 k-points): 28 s on 4 vCPUs (AMD EPYC).", "Our DFT code, HSE06 single point with band energies (29 atoms, 40 k-points, bands at 2 k-points): 4.3 min on 32 vCPUs (AMD EPYC).", "Our DFT code, r²SCAN single point with band energies (29 atoms, 60 k-points, bands at 4 k-points): 11 s on 16 vCPUs (AMD EPYC).", "Our DFT code, r²SCAN DFPT Γ-point phonons, permittivity and Born charges with their ground state (29 atoms, 40 k-points, further k-points of its own for the field's response): 3.1 min on 16 vCPUs (AMD EPYC).", "pydefect, finite-size charge corrections, 28 runs: 2 to 7 s each on 4 vCPUs, summing to 82 s.", "Its runs, timed or not, include those on the perfect crystal, and the semilocal search for the defect's structures."]}}